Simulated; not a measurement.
{"series": "On fluorinated rutile SnO₂(110), with 9.3 F per nm², a reagent hands one CH₃ to one Sn atom, and leaves with one of the surface's halogen atoms", "what_changes": "the reagent", "about": "These values are gathered from the members' own records, and the series may have further members that aren't given here. A pair of members is compared in the methods that have both. The methods disagree on it if two put it in opposite orders, each by more than any stated margin, and it's otherwise too close to tell if one is within that margin. Signs are counted likewise. A percentage is null where the mean size is within the margin. Agreement between methods doesn't show that they're right.", "quantities": [{"quantity": "the saddle's energy from the gas, in eV", "methods_and_checks": ["A model of a step in thermal atomic layer etching. Materials and reagents are varied systematically, so this pair needn't be a known or workable etch. A star marks what is bound to the surface. Each gas is the one written molecule, though some would condense or form dimers, as those of Al and Ga do strongly. Plane-wave PAW DFT on slabs in the DFT code, with no zero-point terms. A learned potential proposed the structures, r²SCAN+rVV10 converged them, and any other method is a single point on those. This sort missed our check against the temperatures at which chlorosilanes begin to exchange Cl for F on fluoride powders, which tests only an order. Over 14 cases, the path's highest point over the free reagent in r²SCAN+rVV10 put 16 of 22 like pairs (73%) in the measured order, where the mark was 75% and chance gives 50%. No other reagent or sort of surface was tested. Si(CH₃)₄, which doesn't react, lay above SiCl₄ on 5 of the 5 fluorides that have both values, where the mark was 5 of 6. No single step's measured barrier was found. RPBE has no dispersion term, so can put a state that dispersion binds, as it does a large adsorbed molecule, far too high. The methods' agreement is therefore also counted without it. A search with twice the effort and another seed led DFT to a highest saddle or a product over 0.1 eV lower in 8 of 28 repeated cases (by up to 1.19 eV), and to another sort of outcome in 3. On bare oxides alone, it found a lower one in 4 of 7. "], "members": [{"member": "Al(CH₃)₃", "note": "F* + Al(CH₃)₃ → CH₃* + AlF(CH₃)₂. Al goes to a terminal F of the same Sn atom. Another pose relaxed to a reacted state, so there may be an easier way. The Al–F bond is already made at the path's start, and its forming may have a barrier. The gap all but closes on the way. Its own record lists a doubt.", "r²SCAN+rVV10": -0.39, "HSE06-D3(BJ)": -0.11, "rev-vdW-DF2": -0.57, "RPBE": 0.46}, {"member": "AlCl(CH₃)₂", "note": "F* + AlCl(CH₃)₂ → CH₃* + AlFCl(CH₃). Al goes to a terminal F of the same Sn atom. Another pose relaxed to a reacted state, so there may be an easier way. The Al–F bond is already made at the path's start, and its forming may have a barrier. The gap all but closes on the way. Its own record lists a doubt.", "r²SCAN+rVV10": -0.27, "HSE06-D3(BJ)": -0.02, "rev-vdW-DF2": -0.38, "RPBE": 0.66}, {"member": "Si(CH₃)₄", "note": "F* + Si(CH₃)₄ → CH₃* + SiF(CH₃)₃. Si goes to a terminal F that isn't bonded to that Sn atom. The path starts after a move of one of the surface's F, whose barrier is unknown. No path was converged up to one of its minima, so a higher saddle may lie there. Its path ends far above the lowest product."}], "agreement": {"margin": 0.03, "all methods but RPBE": {"on_each_member's_sign": {"agree": 1, "disagree": 0, "too_close_to_tell": 1}, "on_each_pair's_order": {"agree": 1, "disagree": 0}}, "all methods": {"on_each_member's_sign": {"agree": 0, "disagree": 2}, "on_each_pair's_order": {"agree": 1, "disagree": 0}}, "HSE06-D3(BJ) against r²SCAN+rVV10": {"on_each_member's_sign": {"agree": 1, "disagree": 0, "too_close_to_tell": 1}, "on_each_pair's_order": {"agree": 1, "disagree": 0}, "mean_difference": 0.265, "mean_absolute_difference_as_percent_of_the_mean_size": 80.3, "mean_absolute_difference_in_changes_between_members_as_percent_of_their_mean_size": 25.0}, "rev-vdW-DF2 against r²SCAN+rVV10": {"on_each_member's_sign": {"agree": 2, "disagree": 0}, "on_each_pair's_order": {"agree": 1, "disagree": 0}, "mean_difference": -0.145, "mean_absolute_difference_as_percent_of_the_mean_size": 43.9, "mean_absolute_difference_in_changes_between_members_as_percent_of_their_mean_size": 58.3}, "RPBE against r²SCAN+rVV10": {"on_each_member's_sign": {"agree": 0, "disagree": 2}, "on_each_pair's_order": {"agree": 1, "disagree": 0}, "mean_difference": 0.89, "mean_absolute_difference_as_percent_of_the_mean_size": 269.7, "mean_absolute_difference_in_changes_between_members_as_percent_of_their_mean_size": 66.7}}}, {"quantity": "the reaction energy, in eV", "methods_and_checks": ["A model of a step in thermal atomic layer etching. Materials and reagents are varied systematically, so this pair needn't be a known or workable etch. A star marks what is bound to the surface. Each gas is the one written molecule, though some would condense or form dimers, as those of Al and Ga do strongly. Plane-wave PAW DFT on slabs in the DFT code, with no zero-point terms. A learned potential proposed the structures, r²SCAN+rVV10 converged them, and any other method is a single point on those. This sort missed our check against the temperatures at which chlorosilanes begin to exchange Cl for F on fluoride powders, which tests only an order. Over 14 cases, the path's highest point over the free reagent in r²SCAN+rVV10 put 16 of 22 like pairs (73%) in the measured order, where the mark was 75% and chance gives 50%. No other reagent or sort of surface was tested. Si(CH₃)₄, which doesn't react, lay above SiCl₄ on 5 of the 5 fluorides that have both values, where the mark was 5 of 6. No single step's measured barrier was found. RPBE has no dispersion term, so can put a state that dispersion binds, as it does a large adsorbed molecule, far too high. The methods' agreement is therefore also counted without it. A search with twice the effort and another seed led DFT to a highest saddle or a product over 0.1 eV lower in 8 of 28 repeated cases (by up to 1.19 eV), and to another sort of outcome in 3. On bare oxides alone, it found a lower one in 4 of 7. "], "members": [{"member": "Al(CH₃)₃", "note": "F* + Al(CH₃)₃ → CH₃* + AlF(CH₃)₂. The gap all but closes on the way. Its own record lists a doubt.", "r²SCAN+rVV10": -1.61, "HSE06-D3(BJ)": -1.69, "rev-vdW-DF2": -1.72, "RPBE": -1.46}, {"member": "AlCl(CH₃)₂", "note": "F* + AlCl(CH₃)₂ → CH₃* + AlFCl(CH₃). The gap all but closes on the way. Its own record lists a doubt.", "r²SCAN+rVV10": -1.45, "HSE06-D3(BJ)": -1.53, "rev-vdW-DF2": -1.56, "RPBE": -1.29}, {"member": "Si(CH₃)₄", "note": "F* + Si(CH₃)₄ → CH₃* + SiF(CH₃)₃. The surface after is in the lowest form that was found with the ligand on that atom, and not the path's own. Its own record lists a doubt.", "r²SCAN+rVV10": -1.14, "rev-vdW-DF2": -1.21, "RPBE": -0.97, "HSE06-D3(BJ)": -1.21, "ωB97M-V": -1.21}], "agreement": {"margin": 0.03, "all methods but RPBE": {"on_each_member's_sign": {"agree": 3, "disagree": 0}, "on_each_pair's_order": {"agree": 3, "disagree": 0}}, "all methods": {"on_each_member's_sign": {"agree": 3, "disagree": 0}, "on_each_pair's_order": {"agree": 3, "disagree": 0}}, "HSE06-D3(BJ) against r²SCAN+rVV10": {"on_each_member's_sign": {"agree": 3, "disagree": 0}, "on_each_pair's_order": {"agree": 3, "disagree": 0}, "mean_difference": -0.0767, "mean_absolute_difference_as_percent_of_the_mean_size": 5.5, "mean_absolute_difference_in_changes_between_members_as_percent_of_their_mean_size": 2.1}, "rev-vdW-DF2 against r²SCAN+rVV10": {"on_each_member's_sign": {"agree": 3, "disagree": 0}, "on_each_pair's_order": {"agree": 3, "disagree": 0}, "mean_difference": -0.0967, "mean_absolute_difference_as_percent_of_the_mean_size": 6.9, "mean_absolute_difference_in_changes_between_members_as_percent_of_their_mean_size": 8.5}, "RPBE against r²SCAN+rVV10": {"on_each_member's_sign": {"agree": 3, "disagree": 0}, "on_each_pair's_order": {"agree": 3, "disagree": 0}, "mean_difference": 0.16, "mean_absolute_difference_as_percent_of_the_mean_size": 11.4, "mean_absolute_difference_in_changes_between_members_as_percent_of_their_mean_size": 4.3}}}]}